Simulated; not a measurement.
{"subject": "a clean grain boundary", "material": "Cu (fcc)", "boundary": "Σ13 (320)[001] symmetric tilt boundary", "method": "Plane-wave PAW DFT in our DFT code, at 0 K, without vibrations or spin–orbit coupling. The cell is a periodic bicrystal of 50 atoms, with two equivalent boundaries about 13 Å apart. r²SCAN relaxed its atoms (to 0.01 eV/Å, from a shaken start in place of the program's test for saddles) and its third vector, with the other two held at r²SCAN's bulk lattice. The boundary's energy is the bicrystal's excess over the perfect crystal, on the same k-points in the plane. The work of separation is the energy to part one boundary into two faces in the same repeat, so it has no plastic work and no larger reconstruction. The faces are as the cut leaves them, and may keep part of the boundary. r²SCAN relaxed the faces on a coarser mesh, and their energy is on the bicrystal's. The values in PBEsol and RPBE are single points on r²SCAN's structures, scaled evenly to each method's own bulk volume. The bicrystal's mesh has 250 k-points, a Gaussian smearing of 0.15 eV is extrapolated to none, and the smooth cutoff's middle is 450 eV in r²SCAN, 450 eV in PBEsol and 450 eV in RPBE. The search for lower electronic states was on for these energies.", "search": "Potentials only proposed the structures. 3,648 trials, many with annealing, varied the grains' slide and the boundary's number of atoms, in repeats of up to 4 coincidence cells. Most ran on the learned potential NEP89, and the learned potential PET-MAD ranked the best. The first two searches, which were independent, did not end on the same energy. r²SCAN relaxed 5 candidates, and this is the lowest that ended soundly, or the simplest within 0.003 J/m² plus 0.7% of it. The cut is the weakest that the potential found among 37 flat and wavy ones.", "lab_check": "This sort missed its lab check, of clean boundaries in metals. The median of three of our higher-energy boundaries stood for a polycrystal. The energies were measured hot, and ours are at 0 K. Works of separation are unchecked.", "our_tests": "These are of samples from all our crystals. Of 62 boundaries searched again, about three times as long and from other seeds, 4 fell by 3 to 5% in energy and no other by over 1%. In 30, grains 1.7 times as thick changed the energy by 1.3% on average (at most 6.5%), and the excess volume by 0.03 Å (10% of its mean). Relaxing 13 again, with no symmetry and the program's own tolerances and test for saddles, left 12 within 0.5%, while one grain of the other transformed. On six, VASP's r²SCAN was within 3% of our DFT code's in the work of separation, and in the energy within 4%, or 0.003 J/m² for a twin of 0.02.", "geometry": {"relation": "The upper grain is the lower one turned by 180° about the boundary's normal.", "disorientation_deg": 22.6, "lower_grain's_directions": {"x": "[001]", "y": "[2-30]"}, "r²SCAN_lattice_constants_A": [3.576, 3.576, 3.576], "in_series": ["symmetric tilt about [001], at 67.4° (the tilt angle, which is 0° on (100))"]}, "boundary_energy_J_m2": {"r²SCAN": 0.842, "PBEsol": 0.883, "RPBE": 0.687}, "work_of_separation_J_m2": {"r²SCAN": 3.01, "PBEsol": 3.16, "RPBE": 2.11}, "agreement": "The methods agree on the sign of the boundary's energy, and span 23% of r²SCAN's value. The methods agree on the sign of the work of separation, and span 35% of r²SCAN's value.", "r²SCAN_form": {"about": "A bond joins atoms within 3.05 Å. An atom is disturbed if its nearest shells, of twelve or more atoms, lie, as a root mean square, over a tenth of the shortest bond from their places in either grain. A hole's radius is the distance from its middle to the nearest nucleus. Counts are for one boundary.", "excess_volume_A3_per_A2": 0.22, "repeat_in_coincidence_cells": 1, "repeat's_area_A2": 23.0, "the_boundary's_plane_is": "a mirror", "disturbed_atoms_per_nm2": 34.7, "net_bonds_missing_per_nm2": 13.0, "bonds_cut_in_separation_per_nm2": 56.4, "shortest_distances_A": {"bicrystal": {"Cu–Cu": 2.27}, "bulk": {"Cu–Cu": 2.53}}, "roomiest_hole's_radius_A": {"bicrystal": 1.97, "bulk": 1.79}}, "r²SCAN_sites": {"about": "The 8 most disturbed of the boundary's unlike sites, and then the bulk's.", "columns": ["element", "height_over_the_boundary_A", "in_each_repeat", "bonds", "shortest_bond_A", "mean_bond_A", "voronoi_volume_A3", "bader_charge_e"], "rows": [["Cu", 1.13, 2, 10, 2.27, 2.46, 11.3, -0.06], ["Cu", 0.0, 1, 13, 2.65, 2.68, 13.4, 0.06], ["Cu", 0.0, 1, 11, 2.47, 2.51, 11.8, 0.01], ["Cu", 1.74, 2, 11, 2.41, 2.56, 12.5, 0.02], ["Cu", 1.27, 2, 12, 2.47, 2.56, 11.8, 0.0], ["Cu", 2.45, 2, 12, 2.45, 2.52, 11.3, -0.01], ["Cu", 3.44, 2, 12, 2.36, 2.52, 11.3, 0.0], ["Cu", 2.72, 2, 12, 2.49, 2.56, 11.8, 0.01], ["Cu", "bulk", null, 12, 2.53, 2.53, 11.4, 0.0]]}, "r²SCAN_other_forms": [{"repeat_in_coincidence_cells": 2, "boundary_energy_J_m2": 0.86, "excess_volume_A3_per_A2": 0.24}, {"repeat_in_coincidence_cells": 2, "boundary_energy_J_m2": 0.864, "excess_volume_A3_per_A2": 0.26}], "r²SCAN_structure": {"about": "The relaxed bicrystal, in Cartesian Å. One boundary lies at z = 12.62, and the other at about 0.", "cell": [[3.576, 0.0, 0.0], [1.788, 6.446, 0.0], [0.0, 0.0, 25.242]], "atoms": ["Cu 1.79 2.50 0.00", "Cu 3.58 6.27 0.00", "Cu 1.79 4.93 1.13", "Cu 3.58 1.01 1.27", "Cu 3.58 3.43 1.74", "Cu 3.58 5.95 2.45", "Cu 1.79 2.01 2.72", "Cu 1.79 4.43 3.44", "Cu 3.58 0.51 3.82", "Cu 3.58 2.96 4.28", "Cu 3.58 5.45 4.89", "Cu 1.79 1.50 5.26", "Cu 1.79 3.96 5.86", "Cu 0.00 0.00 6.31", "Cu 3.58 2.49 6.76", "Cu 3.58 4.95 7.36", "Cu 1.79 1.00 7.74", "Cu 1.79 3.48 8.34", "Cu 1.79 5.93 8.81", "Cu 3.58 2.02 9.18", "Cu 3.58 4.44 9.90", "Cu 1.79 0.49 10.17", "Cu 1.79 3.01 10.88", "Cu 1.79 5.44 11.35", "Cu 3.58 1.52 11.49", "Cu 1.79 0.17 12.62", "Cu 3.58 3.94 12.62", "Cu 3.58 1.52 13.75", "Cu 1.79 5.44 13.89", "Cu 1.79 3.01 14.36", "Cu 1.79 0.49 15.07", "Cu 3.58 4.44 15.34", "Cu 3.58 2.02 16.06", "Cu 1.79 5.93 16.44", "Cu 1.79 3.48 16.90", "Cu 1.79 1.00 17.51", "Cu 3.58 4.95 17.88", "Cu 3.58 2.49 18.48", "Cu 0.00 0.00 18.93", "Cu 1.79 3.96 19.38", "Cu 1.79 1.50 19.98", "Cu 3.58 5.45 20.36", "Cu 3.58 2.96 20.96", "Cu 3.58 0.51 21.43", "Cu 1.79 4.43 21.80", "Cu 1.79 2.01 22.53", "Cu 3.58 5.95 22.79", "Cu 3.58 3.43 23.51", "Cu 3.58 1.01 23.97", "Cu 1.79 4.93 24.11"]}, "run_times": ["search for the boundary's low forms, on the learned potential NEP89 (in LAMMPS) and the learned potential PET-MAD, 5 runs: 441 to 614 s each on 16 vCPUs (AMD EPYC).", "r²SCAN relaxation of the bulk, in our DFT code (1 atoms): 13 s on 16 vCPUs (AMD EPYC).", "r²SCAN relaxation of one form of the boundary, with single points of it and of the perfect crystal, in our DFT code, 5 runs (50 to 100 atoms): 137 to 256 s each on 16 vCPUs (AMD EPYC).", "search for the boundary's lowest vacancy and self-interstitial, on the search's potentials (150 atoms): 165 s on 16 vCPUs (AMD EPYC).", "r²SCAN relaxation of the boundary's supercell, in our DFT code, 4 runs (148 to 152 atoms): 36 to 96 s each on 16 vCPUs (AMD EPYC).", "search for the weakest cut, on the learned potential PET-MAD (50 atoms): 41 s on 16 vCPUs (Intel Xeon).", "r²SCAN relaxation and single point of the cleaved cell, in our DFT code (50 atoms): 591 s on 16 vCPUs (AMD EPYC).", "r²SCAN single points of the bicrystal and the perfect crystal, in our DFT code, 3 runs (50 to 98 atoms): 523 to 966 s each on 16 vCPUs (AMD EPYC).", "PBEsol relaxation of the bulk, in our DFT code (1 atoms): 12 s on 16 vCPUs (AMD EPYC).", "PBEsol single points of the bicrystal and the perfect crystal, in our DFT code (50 atoms): 359 s on 16 vCPUs (AMD EPYC).", "PBEsol single point of the cleaved cell, in our DFT code (50 atoms): 230 s on 16 vCPUs (AMD EPYC).", "RPBE relaxation of the bulk, in our DFT code (1 atoms): 13 s on 16 vCPUs (AMD EPYC).", "RPBE single points of the bicrystal and the perfect crystal, in our DFT code (50 atoms): 359 s on 16 vCPUs (AMD EPYC).", "RPBE single point of the cleaved cell, in our DFT code (50 atoms): 230 s on 16 vCPUs (AMD EPYC)."]}